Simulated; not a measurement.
{"formula": "Mn(H2PO4)2·4H2O", "space_group": "P-1", "property": "electric field gradients and quadrupole couplings", "method": {"name": "r²SCAN+U+rVV10 (U = 1.7 eV on Mn)", "program": "dft", "known_error": "In our tests on 74 crystals, none a known magnet or with a U, 83 quadrupole couplings lay typically 10% from the measured ones, but small ones can be far off, and in four salts with nearly degenerate d orbitals Fe's Mössbauer splittings were mostly 1.6 to 3 times too large."}, "notes": ["The gradients are for atoms at rest. Vzz is the tensor's principal value of largest size. A coupling is the size of eQVzz/h, for the isotope's tabulated quadrupole moment Q (Stone, IAEA, INDC(NDS)-0833, 2021). A site's number counts its element's sites in the structure's order.", "The gradients are those of the magnetic state, whose order, uneven filling of the orbitals or slight distortion can give a site a gradient or an asymmetry that the structure's symmetry forbids. Where it makes a site's atoms differ, the largest is given. An NQR line leaves out the hyperfine field of that order, which would split it.", "Our tests had no ²H. Where water or a CH₃, NH₃ or NH₄ group turns, a measured coupling is an average, and can be far smaller.", "The remaining notes are on the crystal's structure and ground state.", "In our tests on oxides of divalent Mn or Ni, the gap in r²SCAN with a U was mostly too narrow, by up to 1.8 eV.", "r²SCAN+U+rVV10 can choose the wrong magnetic order, or give one to a crystal that really has none."], "caution": "Some of these results are doubtful; see the notes after them.", "structure": {"cell": {"a": 7.584, "b": 7.771, "c": 9.146, "alpha": 67.3, "beta": 85.52, "gamma": 73.4}, "sites": [["Mn", "2i", 0.1455, 0.2277, 0.2985], ["H", "2i", 0.0088, 0.3235, 0.8046], ["H", "2i", 0.1711, 0.6272, 0.5056], ["H", "2i", 0.1806, 0.7327, 0.8765], ["H", "2i", 0.2121, 0.8716, 0.0944], ["H", "2i", 0.3042, 0.0385, 0.0689], ["H", "2i", 0.3252, 0.994, 0.8557], ["H", "2i", 0.3289, 0.4432, 0.388], ["H", "2i", 0.3553, 0.5001, 0.6027], ["H", "2i", 0.3434, 0.8153, 0.4405], ["H", "2i", 0.413, 0.426, 0.2317], ["H", "2i", 0.4846, 0.7398, 0.134], ["H", "2i", 0.4793, 0.945, 0.3805], ["P", "2i", 0.091, 0.1009, 0.6959], ["P", "2i", 0.2454, 0.4313, 0.9161], ["O", "2i", 0.0242, 0.7945, 0.1946], ["O", "2i", 0.0441, 0.9099, 0.747], ["O", "2i", 0.0548, 0.2319, 0.5242], ["O", "2i", 0.0718, 0.4939, 0.8149], ["O", "2i", 0.263, 0.6077, 0.9521], ["O", "2i", 0.2656, 0.2567, 0.0694], ["O", "2i", 0.3007, 0.0618, 0.7385], ["O", "2i", 0.3048, 0.5822, 0.4954], ["O", "2i", 0.3215, 0.9159, 0.0516], ["O", "2i", 0.3462, 0.365, 0.3219], ["O", "2i", 0.3514, 0.9492, 0.4042], ["O", "2i", 0.4146, 0.3842, 0.8112]], "relaxed_in": "r²SCAN+U+rVV10 (U = 1.7 eV on Mn)", "starting_structure": "a calculated one from the Materials Cloud three-dimensional crystals database, as copied in the data set Massive Atomic Diversity"}, "values": {"sites": {"Mn": {"Vzz_1e21_V_per_m2": 1.31, "asymmetry": 0.58, "Vzz_axis": "towards a neighbouring O", "isotope": "55Mn", "quadrupole_coupling_size_MHz": 10.4, "highest_NQR_line_MHz": 2.96}, "H1": {"Vzz_1e21_V_per_m2": 2.32, "asymmetry": 0.1, "isotope": "2H", "quadrupole_coupling_size_MHz": 0.161, "highest_NQR_line_MHz": 0.125}, "H2": {"Vzz_1e21_V_per_m2": 3.27, "asymmetry": 0.12, "isotope": "2H", "quadrupole_coupling_size_MHz": 0.226, "highest_NQR_line_MHz": 0.176}, "H3": {"Vzz_1e21_V_per_m2": 2.52, "asymmetry": 0.17, "isotope": "2H", "quadrupole_coupling_size_MHz": 0.174, "highest_NQR_line_MHz": 0.138}, "H4": {"Vzz_1e21_V_per_m2": 3.31, "asymmetry": 0.1, "isotope": "2H", "quadrupole_coupling_size_MHz": 0.229, "highest_NQR_line_MHz": 0.178}, "H5": {"Vzz_1e21_V_per_m2": 2.81, "asymmetry": 0.12, "isotope": "2H", "quadrupole_coupling_size_MHz": 0.194, "highest_NQR_line_MHz": 0.151}, "H6": {"Vzz_1e21_V_per_m2": 2.73, "asymmetry": 0.13, "isotope": "2H", "quadrupole_coupling_size_MHz": 0.189, "highest_NQR_line_MHz": 0.147}, "H7": {"Vzz_1e21_V_per_m2": 3.03, "asymmetry": 0.14, "isotope": "2H", "quadrupole_coupling_size_MHz": 0.21, "highest_NQR_line_MHz": 0.165}, "H8": {"Vzz_1e21_V_per_m2": 3.61, "asymmetry": 0.1, "isotope": "2H", "quadrupole_coupling_size_MHz": 0.249, "highest_NQR_line_MHz": 0.193}, "H9": {"Vzz_1e21_V_per_m2": 3.36, "asymmetry": 0.15, "isotope": "2H", "quadrupole_coupling_size_MHz": 0.232, "highest_NQR_line_MHz": 0.183}, "H10": {"Vzz_1e21_V_per_m2": 4.21, "asymmetry": 0.11, "isotope": "2H", "quadrupole_coupling_size_MHz": 0.291, "highest_NQR_line_MHz": 0.226}, "H11": {"Vzz_1e21_V_per_m2": 2.26, "asymmetry": 0.12, "isotope": "2H", "quadrupole_coupling_size_MHz": 0.156, "highest_NQR_line_MHz": 0.122}, "H12": {"Vzz_1e21_V_per_m2": 3.87, "asymmetry": 0.13, "isotope": "2H", "quadrupole_coupling_size_MHz": 0.267, "highest_NQR_line_MHz": 0.209}, "P1": {"Vzz_1e21_V_per_m2": 3.84, "asymmetry": 0.99}, "P2": {"Vzz_1e21_V_per_m2": -3.35, "asymmetry": 0.66}, "O1": {"Vzz_1e21_V_per_m2": 11.1, "asymmetry": 0.9, "isotope": "17O", "quadrupole_coupling_size_MHz": 6.89, "highest_NQR_line_MHz": 1.85}, "O2": {"Vzz_1e21_V_per_m2": 8.69, "asymmetry": 0.41, "isotope": "17O", "quadrupole_coupling_size_MHz": 5.38, "highest_NQR_line_MHz": 1.57}, "O3": {"Vzz_1e21_V_per_m2": 8.66, "asymmetry": 0.22, "isotope": "17O", "quadrupole_coupling_size_MHz": 5.36, "highest_NQR_line_MHz": 1.59}, "O4": {"Vzz_1e21_V_per_m2": 8.63, "asymmetry": 0.42, "isotope": "17O", "quadrupole_coupling_size_MHz": 5.35, "highest_NQR_line_MHz": 1.55}, "O5": {"Vzz_1e21_V_per_m2": 11.3, "asymmetry": 0.85, "isotope": "17O", "quadrupole_coupling_size_MHz": 6.97, "highest_NQR_line_MHz": 1.89}, "O6": {"Vzz_1e21_V_per_m2": 8.54, "asymmetry": 0.26, "isotope": "17O", "quadrupole_coupling_size_MHz": 5.28, "highest_NQR_line_MHz": 1.56}, "O7": {"Vzz_1e21_V_per_m2": 11.4, "asymmetry": 0.95, "isotope": "17O", "quadrupole_coupling_size_MHz": 7.03, "highest_NQR_line_MHz": 1.87}, "O8": {"Vzz_1e21_V_per_m2": -11.4, "asymmetry": 0.95, "isotope": "17O", "quadrupole_coupling_size_MHz": 7.06, "highest_NQR_line_MHz": 1.88}, "O9": {"Vzz_1e21_V_per_m2": -10.9, "asymmetry": 0.88, "isotope": "17O", "quadrupole_coupling_size_MHz": 6.76, "highest_NQR_line_MHz": 1.82}, "O10": {"Vzz_1e21_V_per_m2": -14.1, "asymmetry": 0.76, "isotope": "17O", "quadrupole_coupling_size_MHz": 8.74, "highest_NQR_line_MHz": 2.41}, "O11": {"Vzz_1e21_V_per_m2": -14.7, "asymmetry": 0.67, "isotope": "17O", "quadrupole_coupling_size_MHz": 9.11, "highest_NQR_line_MHz": 2.55}, "O12": {"Vzz_1e21_V_per_m2": 11.1, "asymmetry": 0.8, "isotope": "17O", "quadrupole_coupling_size_MHz": 6.9, "highest_NQR_line_MHz": 1.89}}}, "ground_state": {"method": "r²SCAN+U+rVV10", "program": "dft", "energy_above_hull_meV_per_atom": 0, "magnetic_order": "antiferromagnetic"}, "notes_on_the_results": {"notes": ["By Löwdin's projections, Mn's d orbitals hold 5.19 electrons, and dxy + dx²−y² − (dxz + dyz)/2 − dz² is +0.01, with z along the axis of Vzz. These counts move charge from anions to cations, so they compare only between sites with like neighbours, and to about 0.03 electron. A positive imbalance makes Vzz more positive, but uneven p orbitals, which aren't counted, often outweigh it.", "Where the asymmetry is near 1, Vzz's sign and axis say little."]}, "run_times": {"this_property": ["r²SCAN+U+rVV10 single point with electric field gradients (54 atoms, 100 k-points, spin-polarised): 2.5 min on 16 vCPUs (AMD EPYC).", "r²SCAN+U+rVV10 single point (54 atoms, 100 k-points, spin-polarised): 3.0 min on 16 vCPUs (AMD EPYC).", "Together these used 89 vCPU-minutes."]}}